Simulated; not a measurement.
{"formula": "K3Fe5F15", "space_group": "Pbam", "property": "magnetic ground state among collinear orders", "method": {"name": "r²SCAN+U (U = 2.5 eV on Fe)", "program": "dft", "known_error": "On oxides and halides with a U in our tests, it told rightly whether a magnet has a net moment or is an antiferromagnet in 158 of 184, missed measured ordered moments by 0.3 μB on average, and gave an order to 10 of 11 that really have none. Its competing phases and elements may have used any of our builds. Put on one zero, their energies agreed within 0.13 meV per atom in nine of ten, but about one magnetic run in fifty ended in another state."}, "notes": ["The moments are spins alone, and a site's is that within a sphere whose radius is about 0.4 of its atom's shortest bond.", "A label such as Fe2 counts that element's sites, in the structure's order.", "The polarisation is averaged over about 0.1 eV.", "Moments that are too large can reverse the polarisation's sign, as they do in iron.", "With a U, an order of the d orbitals can distort a crystal far more than it really does."], "caution": "Some of these results are doubtful; see the notes after them.", "structure": {"cell": {"a": 12.637, "b": 12.838, "c": 7.958}, "sites": [["K", "4e", 0, 0, 0.2463], ["K", "8i", 0.1533, 0.3164, 0.2495], ["Fe", "2c", 0, 0.5, 0], ["Fe", "2d", 0, 0.5, 0.5], ["Fe", "4g", 0.0812, 0.7902, 0], ["Fe", "4g", 0.2147, 0.078, 0], ["Fe", "4h", 0.0794, 0.7906, 0.5], ["Fe", "4h", 0.2166, 0.0755, 0.5], ["F", "4f", 0, 0.5, 0.2422], ["F", "4g", 0.0058, 0.6512, 0], ["F", "4g", 0.0646, 0.1541, 0], ["F", "4g", 0.1331, 0.9362, 0], ["F", "4g", 0.1519, 0.4826, 0], ["F", "4g", 0.2234, 0.7316, 0], ["F", "4h", 0.0067, 0.6593, 0.5], ["F", "4h", 0.0634, 0.1492, 0.5], ["F", "4h", 0.1326, 0.9317, 0.5], ["F", "4h", 0.1537, 0.4781, 0.5], ["F", "4h", 0.22, 0.7307, 0.5], ["F", "8i", 0.078, 0.7942, 0.2559], ["F", "8i", 0.2054, 0.0836, 0.2513]], "relaxed_in": "r²SCAN+U (U = 2.5 eV on Fe)", "starting_structure": "a calculated one from the Materials Project"}, "values": {"magnetic_order": "ferrimagnetic", "kind_of_order_is_decided_in_this_method": true, "net_moment_μB_per_formula_unit": 0.18, "magnetisation_T": 0.007, "site_moments_μB": {"Fe2": 3.59, "Fe1": -4.06, "Fe6": -3.42, "Fe4": 3.44, "Fe5": 4.05, "Fe3": -3.72, "F1": -0.06, "F5": -0.07, "F9": 0.07, "F4": -0.03, "F8": 0.07, "F3": -0.04, "F7": 0.11, "F2": -0.11, "F12": 0.04, "F11": 0.07, "F6": -0.04}, "spin_polarisation_at_fermi_level_percent": 27, "list_of_orders": [{"order": "the ground state's order (spins opposed in all of the Fe–Fe pairs at 3.71 Å, all at 3.75 Å and all at 3.97 Å)", "energy_meV_per_magnetic_atom": -30}, {"order": "spins opposed in none of the Fe–Fe pairs at 3.71 Å, none at 3.75 Å and all at 3.97 Å", "energy_meV_per_magnetic_atom": -24}, {"order": "spins opposed in all of the Fe–Fe pairs at 3.71 Å, all at 3.75 Å and none at 3.97 Å", "energy_meV_per_magnetic_atom": -23}, {"order": "spins opposed in half of the Fe–Fe pairs at 3.71 Å, all at 3.75 Å and none at 3.97 Å", "energy_meV_per_magnetic_atom": -21}, {"order": "spins opposed in all of the Fe–Fe pairs at 3.71 Å, none at 3.75 Å and all at 3.97 Å", "energy_meV_per_magnetic_atom": -15.3}, {"order": "parallel spins", "energy_meV_per_magnetic_atom": 0}]}, "ground_state": {"method": "r²SCAN+U", "program": "dft", "energy_above_hull_meV_per_atom": 5}, "notes_on_the_results": {"notes": ["By their coarse meshes of k-points, the list's energies can be several meV off.", "The crystal's relaxation began in space group Pba2 with 46 atoms in the primitive cell, and didn't keep that symmetry.", "Spins are opposed in all of the Fe2–Fe6 pairs at 3.71 Å and in all of the Fe1–Fe4 pairs at 3.74 Å. The pairs that F bridges at over 140° are Fe–F–Fe at 3.86 Å (154°), all parallel; and Fe–F–Fe at 3.98 to 4.12 Å (170 to 180°), all opposed.", "This is the lowest state found from 79 collinear starts. The list's distances and energies, per Fe, are from rougher runs with fewer k-points, on the structure relaxed from parallel spins. With the two compared states relaxed and with the full k-points, this state lies 46 meV per Fe below parallel spins. The list leaves out further states, from −19.6 up.", "The electrons with a U may settle in several states, and this is the lowest that a search found in this cell. The orbitals with a U have less symmetry than the starting structure, and the atoms were free to follow.", "The ground state's Fermi level lies about 0.3 eV above a gap of about 1.8 eV, with 12 electrons between them for every 92 atoms, and less than 0.1 eV below a gap of about 0.6 eV, with 2 holes between them for every 92 atoms. The minority spin has a gap of 0.65 eV, with the Fermi level within 0.05 eV of its lower edge.", "The crystal comes out as a metal with its U, which suits insulators: a U favours moments, and an order of charges or orbitals that would open a gap can be missed."]}}